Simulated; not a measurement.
{"formula": "Nb2CAs", "space_group": "P6_3/mmc", "property": "relaxed structure and ground state", "method": {"name": "r²SCAN", "program": "VASP 6.6.1", "in_general": "The crystal is relaxed with density functional theory in VASP, a plane-wave PAW code, using r²SCAN, a meta-GGA functional, with spin. DFT starts from a learned potential's guess (PET-MAD or PET-OMat) where that lies near the starting structure, and from the starting structure too where the guess goes far. A few collinear magnetic orders are tried wherever a moment survives, and the relaxation keeps the starting symmetry unless such an order lowers it. All this is at 0 K, for perfectly ordered crystals, without zero-point energy, spin–orbit coupling, a Hubbard U or long-range dispersion forces. VASP gives the energies, forces and stresses, and our own optimiser moves the atoms and the cell, with the stress corrected for the finite cutoff."}, "values": {"volume_Å3_per_atom": 14.38, "density_g_per_cm3": 7.88, "formation_energy_eV_per_atom": -0.757, "cohesive_energy_eV_per_atom": 6.58, "band_gap_eV": 0.0, "magnetic_order": "none"}, "structure": {"cell": {"a": 3.343, "c": 11.882}, "sites": [["Nb", "4f", "1/3", "2/3", 0.5943], ["C", "2a", 0, 0, 0], ["As", "2c", "1/3", "2/3", 0.25]], "relaxed_in": "r²SCAN", "starting_structure": "a calculated one from the Materials Project", "before_relaxation": {"space_group": "P6_3/mmc", "cell": {"a": 3.357, "c": 11.932}, "sites": [["Nb", "4f", "1/3", "2/3", 0.5947], ["C", "2a", 0, 0, 0], ["As", "2c", "1/3", "2/3", 0.25]]}}, "notes_on_the_results": {"notes": ["Relaxed Nb₂CAs: space group P6_3/mmc, 8 atoms in the primitive cell, 14.38 Å³ per atom, 7.88 g/cm³", "Neighbours: Nb has 3 C at 2.23 Å, 3 As at 2.67 Å and 9 Nb (3 at 2.96 and 6 at 3.34 Å) [NbC₃As₃ octahedron, angles 77 to 97°]. C has 6 Nb at 2.23 Å. As has 6 Nb at 2.67 Å.", "Formation energy: −0.757 eV per atom, from bcc Nb (space group Im-3m), graphite (space group P6_3/mmc) and black As (space group Cmce, not its usual form).", "Magnetism: no moments. No lower state came from starting with parallel spins.", "Band gap (r²SCAN): none, so it is a metal. The density of states at the Fermi level, averaged over about 0.1 eV, is 0.34 per eV per atom."]}, "run_times": {"this_calculation": ["VASP, r²SCAN single point, 4 runs (8 atoms): from 90 s (300 k-points, light settings) to 2.9 min (576 k-points) on 4 vCPUs (AMD EPYC), summing to 9.4 min.", "The learned potential PET-OMat, finite-difference Hessian to precondition DFT's relaxation, 2 runs (8 atoms): 11 to 12 s each on 4 vCPUs (AMD EPYC).", "VASP, r²SCAN relaxation (8 atoms, 243 k-points, 3 steps): 4.8 min on 4 vCPUs (AMD EPYC).", "VASP, r²SCAN relaxation (8 atoms, 576 k-points, 2 steps): 86 s on 16 vCPUs (AMD EPYC).", "VASP, r²SCAN single point with band energies (8 atoms, 576 k-points, bands at 108 k-points): 2.8 min on 16 vCPUs (Intel Xeon).", "Together these used 2.1 vCPU-hours."]}}